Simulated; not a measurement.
{"step": "CH3CH2CH2CH* → CH3CH2CH2C* + H*", "face": "ZrSi₂(021)", "about": "Part of a network of reactions for the thermal atomic layer deposition of ZrSi2 on itself. The slab was cut from the crystal at rev-vdW-DF2's lattice (a = 3.698, b = 14.789, c = 3.674 Å), and is 8.9 Å thick, with its lowest 56% of atoms held and Si outermost. In rev-vdW-DF2 it had the lowest surface energy, by only 2.8%, of 36 endings of 9 low-index faces that aren't polar, each in its smallest cell, at chemical potentials midway between those of the film's equilibria with its two neighbouring solids. In rev-vdW-DF2's tests of this slab with Cl, CO and an adatom, a finer k-mesh than the energies' moved an energy of adsorption by up to 0.02 eV (1.3%), a wider cell (where the site was the same) by 0.03 eV (2.3%), and more held layers by 0.10 eV (7.1%), where the percentages are of those energies' mean size. By rev-vdW-DF2's static energies this ending would take up more Si even at the film's Si-poor limit, so a lone fragment here binds to a face that would probably be partly covered.", "method": "Plane-wave PAW DFT in our DFT code. rev-vdW-DF2 made the structures and vibrations, from starts that learned potentials proposed, and r²SCAN+rVV10, optB88-vdW and RPBE are single points on those structures. optB88-vdW is close kin to rev-vdW-DF2, so their agreement shows little, and RPBE has no dispersion, so it binds large fragments too weakly. A star marks what is adsorbed. Each fragment is alone in its cell on a clean face, where a film that grows is crowded and rough. Energies are electronic, with no zero-point energy unless they say so. The slab is Zr18Si36, with its lowest 30 atoms held, in a cell of 0.92 nm² by 27.5 Å, with a dipole correction. Its k-mesh is 2×2 shifted for structures and 3×3 for energies, which are extrapolated from a Gaussian smearing of 0.2 eV. Each energy had a search for lower electronic states. rev-vdW-DF2's also tested for a magnet, and the other methods have spin only where it found one. Wavenumbers are with the slab held still, so by the reduced mass the stretch of a bond to one of its atoms is too low, by up to about half where that atom is much the lighter. Reactants and products are each at their lowest found, and apart, from runs that aren't among those timed here. Atoms count as bonded within 1.22 times the sum of their covalent radii plus 0.1 Å, and hollows of different stacking aren't told apart.", "search": "The learned potential PET-MAD began 18 scans and 40 guesses with the bonds half made, and refined the lowest, which it also tried at 24 other places. Another learned potential climbed from 32 copies of the lowest tops. DFT tried 4 of the lowest paths, and a lower one may exist. Moves between sites and conformers are taken to be faster than the step. One calculator jumped between all these structures, which is the likely cause of any warning on its trajectory's energy.", "known_errors": ["Against 15 barriers of small molecules on Ru, Rh, Ir and NiAl, derived from measurements (three are those of functionals that match molecular beams, one of them RPBE), the mean absolute error was 0.41 eV (46% of the mean size) in rev-vdW-DF2, 0.50 (55%) in r²SCAN+rVV10, 0.35 (39%) in optB88-vdW and 0.16 (18%) in RPBE. On average rev-vdW-DF2 put the 7 from the gas 0.56 eV (77%) too low, the 5 splittings on the surface 0.29 eV (31%) too low and the 3 recombinations 0.28 eV (22%) too high. In rev-vdW-DF2, 29 differences between them of over 0.2 eV (0.87 on average) were 58% off, and 86% had the right sign. So rev-vdW-DF2 missed our pass mark (0.2 eV and 25%, with differences under 50% off and 85% right in sign). RPBE met it. Trends between faces are barely tested. No measured case had a halogen, a precursor or a large ligand, or was on Mo or a silicide.", "A random 162 steps were searched again on PET-MAD alone, about three times as hard and from another seed. In rev-vdW-DF2 its top was over 0.1 eV lower (about 14% of a typical barrier) in 24, and that much higher in 11. Only 10 of the lower ones were converged saddles that lead to the products, and those were at most 0.5 eV lower.", "As a test of the program alone, VASP made r²SCAN+rVV10 single points on the same structures for 1099 steps of smaller fragments without spin. Its barriers differed from our DFT code's by a mean 0.004 eV (0.6% of their mean size), and by at most 0.03."], "outcome": "The top is a saddle that was converged on DFT's forces, with a negative curvature along its mode. DFT relaxations from its two sides gave the structures before and after it. Those could stop at 0.05 eV/Å, so either may be a shelf and no true minimum.", "top_above_the_reactants_eV": {"rev-vdW-DF2": 0.75, "r²SCAN+rVV10": 0.86, "optB88-vdW": 0.83, "RPBE": 0.83, "range": "0.11 eV, 13% of their mean size (0.11 eV without RPBE)"}, "reaction_energy_eV": {"rev-vdW-DF2": -0.3, "r²SCAN+rVV10": -0.37, "optB88-vdW": -0.23, "RPBE": -0.27, "range": "0.14 eV, 48% of their mean size (0.14 eV without RPBE)", "signs": "agree"}, "rates": {"about": "By transition-state theory, at kT/h over the highest in free energy of the top and the two sides, with no tunnelling, diffusion or count of equivalent paths. Where two fragments meet, a constant is per site, and is to be multiplied by both coverages. The adsorbate's atoms vibrate harmonically on a rigid slab, with imaginary modes and those under 50 cm⁻¹ raised to that, which understates the entropy of what is loosely bound.", "°C": [200, 300, 400], "forward": {"rev-vdW-DF2_zero_point_change_to_the_top_eV": -0.14, "rev-vdW-DF2_prefactor_over_the_top_at_300_°C_per_s": "5.1e+12", "log10_rate_constant_per_s": {"rev-vdW-DF2": [6.2, 7.4, 8.2], "r²SCAN+rVV10": [5.0, 6.4, 7.4], "optB88-vdW": [5.4, 6.7, 7.6], "RPBE": [5.3, 6.7, 7.6], "range": [1.2, 1.0, 0.8], "range_without_RPBE": [1.2, 1.0, 0.8]}}, "backward": {"rev-vdW-DF2_zero_point_change_to_the_top_eV": -0.04, "rev-vdW-DF2_prefactor_over_the_top_at_300_°C_per_s": "6.0e+12", "log10_rate_constant_per_s": {"rev-vdW-DF2": [2.0, 3.9, 5.2], "r²SCAN+rVV10": [0.0, 2.3, 3.9], "optB88-vdW": [1.9, 3.8, 5.2], "RPBE": [1.4, 3.4, 4.9], "range": [2.0, 1.6, 1.3], "range_without_RPBE": [2.0, 1.6, 1.3]}}}, "in_rev-vdW-DF2": {"apart": {"CH3CH2CH2CH*": "C to 1 Si and 1 Zr", "CH3CH2CH2C*": "C to 2 Si and 2 Zr", "H*": "H to 1 Si and 1 Zr"}, "along_the_path": {"before": {"eV_against_the_top_on_the_structures_mesh": -0.49, "parting_C1–H2_Å": 1.14, "bonded": "C to 1 Si and 2 Zr; H to 1 Zr"}, "top": {"eV_against_the_top_on_the_structures_mesh": 0.0, "parting_C1–H2_Å": 1.6, "bonded": "C to 1 Si and 2 Zr; H to 1 Si and 1 Zr"}, "after": {"eV_against_the_top_on_the_structures_mesh": -0.5, "parting_C1–H2_Å": 2.67, "bonded": "C to 1 Si and 2 Zr; H to 1 Si and 1 Zr"}}, "at_the_top": {"bonds_to_the_slab_Å": {"C1–Si(s)": [1.87], "C1–Zr(s)": [2.39, 2.4], "H2–Si(s)": [1.89], "H2–Zr(s)": [1.96]}, "own_bonds_Å": {"C1–C3": 1.53, "C3–C6": 1.53, "C6–C9": 1.53}, "bader_charge_e": -1.45, "bader_charges_e": {"C1": -1.3, "C3": 0.06, "C6": 0.05, "C9": 0.03}, "work_function_eV": {"clean": 4.95, "with_it": 4.56}, "d_band_centre_of_the_bonded_atoms_when_clean_eV": 1.31, "largest_move_of_a_slab_atom_Å": 0.15, "wavenumbers_cm-1": "1083i 43 67 97 167 178 239 248 347 505 530 724 761 848 879 1007 1048 1066 1080 1219 1257 1279 1322 1362 1405 1422 1447 1451 1543 2866 2884 2894 2929 2938 2999 3012", "structure_Å": "C1 0.00 0.00 0.55; H2 1.58 0.13 0.34; C3 0.24 -0.39 2.01; H4 1.19 -0.97 2.06; H5 0.41 0.51 2.64; C6 -0.87 -1.24 2.64; H7 -1.81 -0.67 2.64; H8 -1.04 -2.13 2.01; C9 -0.52 -1.69 4.06; H10 -0.36 -0.83 4.72; H11 -1.32 -2.31 4.49; H12 0.40 -2.29 4.06; Zr(s) -0.92 -1.59 -1.00; Zr(s) 1.06 1.39 -1.07; Si(s) -1.50 1.03 0.09; Si(s) 3.27 -0.12 -0.49"}}, "run_times": ["a search for a fragment's poses with the learned potential PET-MAD (66 atoms): 513 s on 16 vCPUs (Intel Xeon).", "a search for a step's saddles with the learned potential PET-MAD (66 atoms): 358 s on 16 vCPUs (Intel Xeon).", "rev-vdW-DF2 search for a saddle and its ends in our DFT code, with the learned potential PET-MAD choosing the steps, 2 runs (66 atoms): 197 to 529 s each on 16 vCPUs (AMD EPYC, Intel Xeon).", "rev-vdW-DF2 relaxation of a slab in our DFT code (54 atoms): 18 s on 16 vCPUs (AMD EPYC).", "rev-vdW-DF2 single point on a slab in our DFT code, with a search for lower electronic states, 3 runs (54 to 66 atoms): 10 to 330 s each on 16 vCPUs (AMD EPYC, Intel Xeon).", "r²SCAN+rVV10 single point on a slab in our DFT code, with a search for lower electronic states, 2 runs (54 to 66 atoms): 89 to 227 s each on 16 vCPUs (AMD EPYC, Intel Xeon).", "optB88-vdW single point on a slab in our DFT code, with a search for lower electronic states, 2 runs (54 to 66 atoms): 54 to 75 s each on 16 vCPUs (Intel Xeon).", "RPBE single point on a slab in our DFT code, with a search for lower electronic states, 2 runs (54 to 66 atoms): 17 to 42 s each on 16 vCPUs (AMD EPYC, Intel Xeon).", "searches for saddles and their ends with a learned potential, and not DFT (66 atoms): 20 s on one shared H100.", "rev-vdW-DF2 force constants of an adsorbate by finite differences in our DFT code, 2 runs (66 atoms): 528 to 695 s each on 16 vCPUs (Intel Xeon)."]}